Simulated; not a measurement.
{"formula": "Zr5RuCu4", "space_group": "P4/mmm", "property": "a calculation that gave no result", "of": {"calculation": "magnetocrystalline anisotropy", "settings": {"functional": "r2SCAN", "self-consistent": false}}, "method": {"name": "magnetocrystalline anisotropy, for the crystal as relaxed in r²SCAN", "program": "dft"}, "notes": ["The remaining notes are on the crystal's structure and ground state.", "r²SCAN can give a metal moments that are too large, or that the real one lacks, and can choose the wrong order."], "caution": "The crystal's structure or ground state is in some doubt; see the notes after the results.", "structure": {"cell": {"a": 3.262, "c": 16.297}, "sites": [["Zr", "1a", 0, 0, 0], ["Zr", "2g", 0, 0, 0.2008], ["Zr", "2g", 0, 0, 0.4002], ["Ru", "1d", 0.5, 0.5, 0.5], ["Cu", "2h", 0.5, 0.5, 0.0984], ["Cu", "2h", 0.5, 0.5, 0.3026]], "relaxed_in": "r²SCAN", "starting_structure": "a calculated one from the Alexandria database"}, "ground_state": {"method": "r²SCAN", "program": "dft", "energy_above_hull_meV_per_atom": 46, "magnetic_order": "ferromagnetic", "kind_of_order_is_decided_in_this_method": false}, "notes_on_the_results": {"notes": ["The anisotropy is not settled, since the spins' response to spin–orbit coupling could not be solved.", "The remaining notes are on the crystal's structure and ground state.", "The magnetic order is undecided, since the lowest states are too close to rank with confidence."]}, "run_times": {"this_calculation": ["r²SCAN single point with force-theorem magnetic anisotropy, stopped by an error (10 atoms, 288 k-points, spin-polarised): 39 s on 16 vCPUs (AMD EPYC)."]}}